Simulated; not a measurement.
{"series": "The ions of HfH(NMe2)ₙ, in the gas", "what_changes": "the number of NMe2 ligands, n", "about": "These values are gathered from the members' own records, and the series may have further members that aren't given here. A pair of members is compared in the methods that have both. The methods disagree on it if two put it in opposite orders, each by more than any stated margin, and it's otherwise too close to tell if one is within that margin. Signs are counted likewise. A percentage is null where the mean size is within the margin. Agreement between methods doesn't show that they're right.", "quantities": [{"quantity": "the vertical ionisation energy, in eV", "methods_and_checks": ["Single points in PySCF, in a triple-zeta basis with diffuse functions (quadruple zeta for CCSD(T)), on ωB97X-D3(BJ) structures, with a shared spin–orbit shift and, unless the value is vertical, zero-point energy. A member may never have been made. The check that follows covers only the members that are marked as within it. On 24 measured vertical ionisation energies of transition metals' compounds (d⁰ and d¹⁰ halides and oxides, metallocenes and two carbonyls), ωB97M-V is off by a mean of 0.22 eV (2.3%), which passes the limit of 5% that was set beforehand, as do its trends."], "members": [{"member": "HfH", "note": "The spin–orbit shift, which is only rough for a transition metal's ions, is 0.14 eV for this value. In ωB97M-V, HfH⁺ at the neutral's structure is a mixture of spins (⟨S²⟩ is 0.53, against 0.00 for a pure singlet), and no energy is corrected for that.", "ωB97M-V": 6.85, "PBE0-D3(BJ)": 6.8, "r²SCAN-D4": 6.84, "B2GP-PLYP-D3(BJ)": 6.81, "CCSD(T)": 6.91}, {"member": "HfH(NMe2)", "ωB97M-V": 6.57, "PBE0-D3(BJ)": 6.42, "r²SCAN-D4": 6.46, "B2GP-PLYP-D3(BJ)": 6.43, "CCSD(T)": 6.65}, {"member": "HfH(NMe2)2", "ωB97M-V": 5.89, "PBE0-D3(BJ)": 5.91, "r²SCAN-D4": 5.99, "B2GP-PLYP-D3(BJ)": 5.82, "CCSD(T)": 5.86}, {"member": "HfH(NMe2)3", "ωB97M-V": 8.1, "PBE0-D3(BJ)": 7.62, "r²SCAN-D4": 7.29, "B2GP-PLYP-D3(BJ)": 8.07}], "agreement": {"margin": 0.05, "all methods": {"on_each_member's_sign": {"agree": 4, "disagree": 0}, "on_each_pair's_order": {"agree": 6, "disagree": 0}}, "PBE0-D3(BJ) against ωB97M-V": {"on_each_member's_sign": {"agree": 4, "disagree": 0}, "on_each_pair's_order": {"agree": 6, "disagree": 0}, "mean_difference": -0.165, "mean_absolute_difference_as_percent_of_the_mean_size": 2.6, "mean_absolute_difference_in_changes_between_members_as_percent_of_their_mean_size": 23.2}, "r²SCAN-D4 against ωB97M-V": {"on_each_member's_sign": {"agree": 4, "disagree": 0}, "on_each_pair's_order": {"agree": 6, "disagree": 0}, "mean_difference": -0.207, "mean_absolute_difference_as_percent_of_the_mean_size": 3.8, "mean_absolute_difference_in_changes_between_members_as_percent_of_their_mean_size": 41.0}, "B2GP-PLYP-D3(BJ) against ωB97M-V": {"on_each_member's_sign": {"agree": 4, "disagree": 0}, "on_each_pair's_order": {"agree": 6, "disagree": 0}, "mean_absolute_difference_as_percent_of_the_mean_size": 1.0, "mean_absolute_difference_in_changes_between_members_as_percent_of_their_mean_size": 5.2}, "CCSD(T) against ωB97M-V": {"on_each_member's_sign": {"agree": 3, "disagree": 0}, "on_each_pair's_order": {"agree": 3, "disagree": 0}, "mean_difference": 0.0367, "mean_absolute_difference_as_percent_of_the_mean_size": 0.9, "mean_absolute_difference_in_changes_between_members_as_percent_of_their_mean_size": 11.5}}}, {"quantity": "the adiabatic ionisation energy, in eV", "methods_and_checks": ["Single points in PySCF, in a triple-zeta basis with diffuse functions (quadruple zeta for CCSD(T)), on ωB97X-D3(BJ) structures, with a shared spin–orbit shift and, unless the value is vertical, zero-point energy. A member may never have been made. Each ion has the lowest form that any start reached. Other isomers weren't searched for, and may lie lower. The check that follows covers only the members that are marked as within it. On 23 measured adiabatic ionisation energies of transition metals' compounds (small oxides, carbonyls, Cp compounds and three monofluorides), ωB97M-V is off by a mean of 0.22 eV (2.9%), which passes the limit of 5% that was set beforehand, as do its trends."], "members": [{"member": "HfH", "note": "The spin–orbit shift, which is only rough for a transition metal's ions, is 0.11 eV for this value. In ωB97M-V, HfH⁺ is a mixture of spins (⟨S²⟩ is 0.50, against 0.00 for a pure singlet), and no energy is corrected for that.", "ωB97M-V": 6.77, "PBE0-D3(BJ)": 6.74, "r²SCAN-D4": 6.78, "B2GP-PLYP-D3(BJ)": 6.75, "CCSD(T)": 6.86}, {"member": "HfH(NMe2)", "ωB97M-V": 6.34, "PBE0-D3(BJ)": 6.17, "r²SCAN-D4": 6.15, "B2GP-PLYP-D3(BJ)": 6.21, "CCSD(T)": 6.46}, {"member": "HfH(NMe2)2", "ωB97M-V": 5.71, "PBE0-D3(BJ)": 5.72, "r²SCAN-D4": 5.79, "B2GP-PLYP-D3(BJ)": 5.66, "CCSD(T)": 5.73}, {"member": "HfH(NMe2)3", "ωB97M-V": 7.41, "PBE0-D3(BJ)": 7.12, "r²SCAN-D4": 6.99, "B2GP-PLYP-D3(BJ)": 7.34}], "agreement": {"margin": 0.05, "all methods": {"on_each_member's_sign": {"agree": 4, "disagree": 0}, "on_each_pair's_order": {"agree": 6, "disagree": 0}}, "PBE0-D3(BJ) against ωB97M-V": {"on_each_member's_sign": {"agree": 4, "disagree": 0}, "on_each_pair's_order": {"agree": 6, "disagree": 0}, "mean_difference": -0.12, "mean_absolute_difference_as_percent_of_the_mean_size": 1.9, "mean_absolute_difference_in_changes_between_members_as_percent_of_their_mean_size": 18.8}, "r²SCAN-D4 against ωB97M-V": {"on_each_member's_sign": {"agree": 4, "disagree": 0}, "on_each_pair's_order": {"agree": 6, "disagree": 0}, "mean_difference": -0.13, "mean_absolute_difference_as_percent_of_the_mean_size": 2.7, "mean_absolute_difference_in_changes_between_members_as_percent_of_their_mean_size": 30.7}, "B2GP-PLYP-D3(BJ) against ωB97M-V": {"on_each_member's_sign": {"agree": 4, "disagree": 0}, "on_each_pair's_order": {"agree": 6, "disagree": 0}, "mean_difference": -0.0675, "mean_absolute_difference_as_percent_of_the_mean_size": 1.0, "mean_absolute_difference_in_changes_between_members_as_percent_of_their_mean_size": 6.3}, "CCSD(T) against ωB97M-V": {"on_each_member's_sign": {"agree": 3, "disagree": 0}, "on_each_pair's_order": {"agree": 3, "disagree": 0}, "mean_difference": 0.0767, "mean_absolute_difference_as_percent_of_the_mean_size": 1.2, "mean_absolute_difference_in_changes_between_members_as_percent_of_their_mean_size": 9.4}}}, {"quantity": "the adiabatic electron affinity, in eV"}, {"quantity": "the peak of the total cross section for ionisation by electrons, in Å²", "methods_and_checks": ["The binary-encounter-Bethe (BEB) model, on PySCF's Hartree–Fock orbitals with its threshold moved to DFT's ionisation energy, or on G₀W₀'s levels from ωB97X-D3(BJ). Both have core potentials beyond Ne. On 1 measured peak cross section of a transition metal's compound, BEB on Hartree–Fock's levels is off by 0.30 Å² (2.0%), but that is too few to judge."], "members": [{"member": "HfH", "BEB on Hartree–Fock's levels": 7.54, "BEB on G₀W₀'s levels": 7.89}, {"member": "HfH(NMe2)", "BEB on Hartree–Fock's levels": 13.8, "BEB on G₀W₀'s levels": 15.4}, {"member": "HfH(NMe2)2", "BEB on Hartree–Fock's levels": 20.8, "BEB on G₀W₀'s levels": 23.6}, {"member": "HfH(NMe2)3", "BEB on Hartree–Fock's levels": 28.1, "BEB on G₀W₀'s levels": 31.7}], "agreement": {"BEB on G₀W₀'s levels against BEB on Hartree–Fock's levels": {"on_each_member's_sign": {"agree": 4, "disagree": 0}, "on_each_pair's_order": {"agree": 6, "disagree": 0}, "mean_difference": 2.09, "mean_absolute_difference_as_percent_of_the_mean_size": 11.9, "mean_absolute_difference_in_changes_between_members_as_percent_of_their_mean_size": 15.9}}}, {"quantity": "the mean static electronic polarisability, in Å³", "methods_and_checks": ["ωB97M-V without its VV10 term, in PySCF, with all electrons in x2c-TZVPPall and diffuse functions. The polarisability is the electronic part alone, from the dipole in small static fields. The check that follows covers only the members that are marked as within it. On 16 measured polarisabilities (of hydrides, halides, three metallocenes and OsO4), ωB97M-V is off by a mean of 0.31 Å³ (3.6%), which passes the limit of 6% that was set beforehand, as do its trends."], "members": [{"member": "HfH", "ωB97M-V": 13.2}, {"member": "HfH(NMe2)", "ωB97M-V": 16.7}, {"member": "HfH(NMe2)2", "ωB97M-V": 19.3}, {"member": "HfH(NMe2)3", "ωB97M-V": 22.4}]}]}